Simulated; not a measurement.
{"formula": "Ag2CdSiTe3Se", "space_group": "Cm", "property": "band gap under pressure", "method": {"name": "r²SCAN+rVV10, from cells of slightly less and more volume with the shape and atoms relaxed, at 0 K", "program": "dft", "known_error": "In our tests of r²SCAN on nine mostly stiff crystals without moments, the gap's dE/d ln V was on average 1.0 eV from the measured one and its dE/dP 7 meV per GPa, though a soft crystal's error per GPa can be many times that."}, "notes": ["The slopes leave out spin–orbit coupling, which can change them.", "The remaining notes are on the crystal's structure and ground state.", "r²SCAN+rVV10 puts Cu's and Ag's filled d levels too high, so such a compound's gap is typically 0.6 to 1.1 eV too narrow, and can close.", "With spin–orbit coupling a gap in r²SCAN+rVV10 is usually too narrow, so it needn't be nearer the real one than the gap without."], "caution": "Some of these results are doubtful; see the notes after them.", "values": {"gap_slope_with_pressure_meV_per_GPa": null, "gap_slope_with_log_volume_eV": null, "least_direct_gap_slope_with_log_volume_eV": null, "hydrostatic_bulk_modulus_GPa": 46.1}, "structure": {"cell": {"a": 8.649, "b": 8.768, "c": 7.509, "beta": 124.24}, "sites": [["Ag", "4b", 0, 0.2339, 0], ["Cd", "2a", 0.508, 0, 0.4807], ["Si", "2a", 0.0165, 0, 0.4788], ["Te", "2a", 0.6615, 0, 0.2288], ["Te", "4b", 0.1205, 0.2275, 0.7269], ["Se", "2a", 0.1258, 0, 0.262]], "relaxed_in": "r²SCAN+rVV10", "starting_structure": "a calculated one from the Open Quantum Materials Database"}, "ground_state": {"method": "r²SCAN+rVV10", "program": "dft", "energy_above_hull_meV_per_atom": 41, "band_gap_eV": 0.68, "band_gap_with_spin_orbit_eV": 0.56, "magnetic_order": "none"}, "notes_on_the_results": {"notes": ["With 2% less and more volume (steps of 0.02 in ln V), and the shape and atoms relaxed, the pressure changes by +0.94 and −0.90 GPa, which is a bulk modulus of 46.1 GPa. Each 1% of volume changes a by 0.32%, b by 0.29% and c by 0.42%, and the angles too.", "The r²SCAN+rVV10 gap changes by +81 meV when squeezed and by −69 meV when stretched. Those make no single slope. The squeezed side alone gives a dE/d ln V of −4.05 eV and the stretched side −3.45, and neither counts as a result.", "The least direct gap changes by +106 meV when squeezed and by −77 meV when stretched. Those make no single slope. The squeezed side alone gives a dE/d ln V of −5.32 eV and the stretched side −3.86, and neither counts as a result."]}, "run_times": {"this_property": ["r²SCAN+rVV10 relaxation in a fixed cell, 9 runs (8 atoms, 180 k-points): from 19 s (3 steps) to 35 s (7 steps) on 16 vCPUs (AMD EPYC), summing to 4.3 min.", "r²SCAN+rVV10 single point with band energies, 3 runs (8 atoms, 100 k-points): from 10 s to 12 s (both of those: bands at 59 k-points) on 16 vCPUs (AMD EPYC), summing to 33 s.", "Together these used 77 vCPU-minutes."]}}